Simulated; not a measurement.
{"formula": "Ca2Nb2O7", "space_group": "P2_1", "property": "pair of antisites", "of": {"defect": "Ca and Nb on each other's sites", "charge": 0}, "method": {"name": "r²SCAN supercell, relaxed in a fixed cell", "program": "dft", "known_error": "It wasn't checked against measurement; in seven tests a larger cell changed it by up to 0.34 eV, and may change it by more where the two atoms aren't neighbours or leave their sites."}, "notes": ["Two nearby atoms of unlike elements, from among Ca and Nb, were exchanged in a supercell of 88 atoms that repeats every 9.4 Å, and all atoms were relaxed in the fixed cell.", "Only the neutral defect was calculated, though in a crystal with a gap a charged one may cost less.", "An element's sites are numbered in the order in which the structure lists them.", "The remaining notes are on the crystal's structure and ground state.", "In a wide-gap oxide of Ti, V, Nb, Ta, Mo or W, the gap in r²SCAN is typically 0 to 15% below the measured edge of absorption, by our tests."], "structure": {"cell": {"a": 7.677, "b": 5.484, "c": 13.432, "beta": 98.31}, "sites": [["Ca", "2a", 0.1398, 0, 0.0661], ["Ca", "2a", 0.23, 0.4196, 0.4144], ["Ca", "2a", 0.2829, 0.9034, 0.6233], ["Ca", "2a", 0.3581, 0.4278, 0.8982], ["Nb", "2a", 0.0323, 0.4177, 0.616], ["Nb", "2a", 0.0784, 0.9368, 0.823], ["Nb", "2a", 0.4119, 0.4411, 0.1742], ["Nb", "2a", 0.4739, 0.9171, 0.382], ["O", "2a", 0.0163, 0.0981, 0.6807], ["O", "2a", 0.05, 0.6866, 0.52], ["O", "2a", 0.0731, 0.206, 0.9047], ["O", "2a", 0.1171, 0.611, 0.7244], ["O", "2a", 0.1358, 0.716, 0.9269], ["O", "2a", 0.1729, 0.3327, 0.1941], ["O", "2a", 0.2225, 0.9837, 0.3899], ["O", "2a", 0.2716, 0.3151, 0.5873], ["O", "2a", 0.3269, 0.0067, 0.8022], ["O", "2a", 0.3664, 0.7328, 0.1149], ["O", "2a", 0.4128, 0.2374, 0.0617], ["O", "2a", 0.4277, 0.5947, 0.3215], ["O", "2a", 0.4608, 0.6849, 0.5213], ["O", "2a", 0.4964, 0.608, 0.7274]], "relaxed_in": "r²SCAN", "starting_structure": "a calculated one from the Materials Project"}, "values": {"energy_to_exchange_two_nearby_atoms_eV": 2.37}, "ground_state": {"method": "r²SCAN", "program": "dft", "energy_above_hull_meV_per_atom": 0, "magnetic_order": "none"}, "notes_on_the_results": {"notes": ["The cheapest pair is Ca3–Nb1 (3.28 Å), whose exchange takes 2.37 eV.", "The mean distance to the atoms that were nearest to each site goes from 2.46 to 2.20 Å with Nb on Ca3's site (8 O, which end at 1.96 to 2.82 Å) and from 1.96 to 2.24 Å with Ca on Nb1's site (5 O, which end at 2.18 to 2.43 Å). The distances that shorten by 0.4 Å or more, to under 3.6 Å, are 1 Nb–O from 2.41 to 1.96 Å, 1 Nb–O from 2.56 to 1.98 Å, 1 O–O from 3.15 to 2.61 Å, 1 O–O from 3.32 to 2.87 Å, 1 O–O from 3.89 to 2.89 Å, 1 O–O from 3.90 to 3.25 Å and 1 more, which may include new bonds. One O atom moves by 0.6 Å.", "The crystal's gap in r²SCAN is 3.60 eV, and the swap leaves no level deep in it, and no free electrons or holes. Its filled levels lie up to about 0.1 eV above the valence band.", "A learned potential (PET-OMat) gave DFT its first guesses, and found no other low minimum by pushing the atoms around this pair, leaving aside any in which it goes back. Also relaxed: Ca3–Nb4 (3.26 Å), 0.03 eV higher; Ca1–Nb2 (3.25 Å), 0.28 eV higher; Ca3–Nb4 (3.39 Å), 0.31 eV higher; Ca4–Nb3 (3.67 Å), 0.44 eV higher; Ca3–Nb1 (3.41 Å), 0.46 eV higher; Ca1–Nb1 (4.67 Å), 0.47 eV higher; Ca2–Nb4 (3.40 Å), 0.58 eV higher; Ca2–Nb4 (3.37 Å), 0.59 eV higher; Ca2–Nb1 (3.40 Å), 0.63 eV higher; Ca2–Nb1 (3.38 Å), 0.66 eV higher; Ca1–Nb2 (3.39 Å), 0.70 eV higher; Ca2–Nb1 (3.29 Å), 0.95 eV higher; and 2 more. Further pairs were relaxed only with that potential, which puts Ca1–Nb4 (4.65 Å), Ca1–Nb3 (3.38 Å), Ca4–Nb4 (4.15 Å) and 11 more higher, though it can misrank them."]}, "run_times": {"this_property": ["The learned potential PET-OMat, relaxations of a supercell with an antisite pair (88 atoms, 29 defect positions): 2.2 min on 16 vCPUs (Intel Xeon).", "r²SCAN relaxation in a fixed cell, 16 runs (88 atoms, 9 k-points): from 46 s (6 steps) to 2.1 min (10 steps) on 16 vCPUs (AMD EPYC), summing to 18 min.", "r²SCAN single point, 33 runs: from 34 s (44 atoms, 36 k-points) to 1.9 min (88 atoms, 9 k-points, spin-polarised) on 16 vCPUs (AMD EPYC), summing to 37 min.", "r²SCAN single point (44 atoms, 18 k-points): 47 s on 4 vCPUs (AMD EPYC).", "Together these used 15 vCPU-hours.", "Its runs, timed or not, include those on the perfect crystal."]}}